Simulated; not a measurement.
{"formula": "C16H16N2O2", "space_group": "P-1", "property": "refractive index and optical absorption", "method": {"name": "r²SCAN+rVV10 by independent particles, moved to HSE06's gap, without excitons, local fields, phonons or spin–orbit coupling", "program": "dft", "known_error": "In our tests on three crystals of molecules or rare-gas atoms the refractive index was 6 to 9% too high, partly because their relaxed cells are denser than the measured ones."}, "notes": ["Local fields, which are strong in a molecule or a molecular ion, would lower the index most along its bonds, and can halve the birefringence, though they hardly changed a carbonate's.", "The onsets rest on HSE06's gap, which is too narrow in such crystals, and leave out excitons, which lower a real edge and so take back much of that error, or reverse it. In our two tests, that gap lay 0.3 and 0.4 eV above the measured edge of absorption.", "The remaining notes are on the crystal's structure and ground state.", "In a crystal of molecules, the gap in r²SCAN+rVV10 was typically 35 to 45% narrower than by G₀W₀ in our tests."], "values": {"refractive_index_at_long_wavelengths": 1.83, "electronic_permittivity": 3.34, "refractive_index_at_589_nm": 1.9, "refractive_index_at_589_nm_by_polarisation": {"at 43° from c": 1.54, "at 31° from a": 1.91, "at 33° from b": 2.2}, "birefringence_at_long_wavelengths": 0.543, "birefringence_at_589_nm": 0.665, "abbe_number": 13, "onset_of_direct_absorption_at_1_per_μm_eV": 3.45, "onset_above_band_gap_eV": 0.04, "onset_of_direct_absorption_at_10_per_μm_eV": 3.57, "direct_absorption_at_589_nm_per_μm": 0, "efficiency_of_an_ideal_solar_cell_0.5_μm_thick_by_direct_absorption_percent": 1.4}, "structure": {"cell": {"a": 5.411, "b": 6.603, "c": 9.652, "alpha": 103.08, "beta": 96.65, "gamma": 106.79}, "sites": [["C", "2i", 0.0414, 0.1858, 0.4043], ["C", "2i", 0.058, 0.3589, 0.3254], ["C", "2i", 0.0602, 0.0846, 0.96], ["C", "2i", 0.0893, 0.6843, 0.1772], ["C", "2i", 0.154, 0.4695, 0.8289], ["C", "2i", 0.1661, 0.6289, 0.7551], ["C", "2i", 0.2987, 0.5148, 0.3303], ["C", "2i", 0.3153, 0.6758, 0.2581], ["H", "2i", 0.1076, 0.9697, 0.6571], ["H", "2i", 0.012, 0.7654, 0.4901], ["H", "2i", 0.229, 0.1556, 0.4233], ["H", "2i", 0.3059, 0.907, 0.08], ["H", "2i", 0.3303, 0.4692, 0.8938], ["H", "2i", 0.3559, 0.7503, 0.764], ["H", "2i", 0.478, 0.5084, 0.3891], ["H", "2i", 0.5045, 0.7918, 0.2599], ["O", "2i", 0.2955, 0.1395, 0.9541], ["N", "2i", 0.1229, 0.8441, 0.1005]], "relaxed_in": "r²SCAN+rVV10", "starting_structure": "a measured one from the Crystallography Open Database"}, "ground_state": {"method": "r²SCAN+rVV10", "program": "dft", "energy_above_hull_meV_per_atom": 144, "magnetic_order": "none"}, "notes_on_the_results": {"notes": ["Every transition is moved up by 0.74 eV, which makes the least direct gap 3.44 eV, as in HSE06. The band gap in HSE06 is 3.41 eV, and without phonons nothing is absorbed between the two.", "The transition across r²SCAN+rVV10's least direct gap, at Γ, is forbidden or nearly so: its Kane energy 2|p|²/m is under 0.01 eV. The first transition at that point whose mean Kane energy is 1 eV or more lies 0.22 eV higher.", "Some polarisation reaches 1 per μm at 3.44 eV, and each has done so by 4.38 eV. But they don't all reach it at once until 4.74 eV.", "Up to 10 eV, the mean ε₂, smoothed by 0.1 eV, has peaks of 3.2 at 3.8 eV, 2.7 at 5.4 eV and 4.3 at 5.9 eV.", "The remaining notes are on the crystal's structure and ground state.", "Its volume ends 8% smaller than in the measured structure from which it began. The calculation leaves out thermal and zero-point expansion."]}, "run_times": {"this_property": ["HSE06 single point with band energies (36 atoms, 40 k-points, bands at 4 k-points): 28 s on 16 vCPUs (AMD EPYC).", "r²SCAN+rVV10 single point with independent-particle optics (36 atoms, 60 k-points, 133 bands, k·p interpolation between the k-points): 26 s on 16 vCPUs (AMD EPYC).", "r²SCAN+rVV10 single point with independent-particle optics (36 atoms, 60 k-points, 1 k-point for the optics, 49 empty bands): 13 s on 16 vCPUs (AMD EPYC).", "Together these used 18 vCPU-minutes."]}}